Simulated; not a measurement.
{"formula": "C12H8Br2CoN4", "space_group": "Pnnm", "property": "band gap", "method": {"name": "HSE06, without phonons or spin–orbit coupling", "program": "dft", "known_error": "In our tests on 44 magnetic insulators of 3d metals, HSE06 missed the measured gap, mostly an edge of absorption, by 0.7 eV on average, and was usually too wide."}, "notes": ["The least direct gap is taken within one spin.", "Excitations within a partly filled d shell can absorb light far below this gap.", "Coordinates of k are in the reciprocal axes of the conventional cell.", "The remaining notes are on the crystal's structure and ground state.", "r²SCAN+rVV10 can choose the wrong magnetic order, or give one to a crystal that really has none."], "caution": "The crystal's structure or ground state is in some doubt; see the notes after the results.", "values": {"band_gap_eV": 2.64, "gap_type": "indirect", "valence_top_at": "zone-boundary point k = (0.5, 0.5, 0)", "conduction_bottom_at": "zone-boundary point k = (0.5, 0, 0.5)", "least_direct_gap_eV": 3.01, "least_direct_gap_at": "zone-boundary point k = (0, 0, 0.5)"}, "structure": {"cell": {"a": 7.183, "b": 26.596, "c": 3.701}, "sites": [["Co", "2a", 0, 0, 0], ["C", "4g", 0.0587, 0.1128, 0], ["C", "4g", 0.1478, 0.1589, 0], ["C", "4g", 0.3356, 0.0695, 0], ["C", "4g", 0.3421, 0.1592, 0], ["C", "4g", 0.4375, 0.1135, 0], ["C", "4g", 0.4445, 0.2051, 0], ["N", "4g", 0.1492, 0.0687, 0], ["N", "4g", 0.4663, 0.7587, 0], ["H", "4g", 0.0694, 0.1935, 0], ["H", "4g", 0.0916, 0.8894, 0], ["H", "4g", 0.4052, 0.0334, 0], ["H", "4g", 0.4122, 0.8882, 0], ["Br", "4g", 0.2784, 0.4665, 0]], "relaxed_in": "r²SCAN+rVV10", "starting_structure": "a measured one from the Crystallography Open Database"}, "ground_state": {"method": "r²SCAN+rVV10", "program": "dft", "energy_above_hull_meV_per_atom": 291, "band_gap_eV": 1.55, "magnetic_order": "ferromagnetic", "kind_of_order_is_decided_in_this_method": false}, "notes_on_the_results": {"notes": ["Both edges belong to the majority spin.", "The remaining notes are on the crystal's structure and ground state.", "The magnetic order is undecided, since the lowest states are too close to rank with confidence."]}, "run_times": {"this_property": ["HSE06 single point with band energies (54 atoms, 18 k-points, bands at 6 k-points, spin-polarised): 2.3 min on 32 vCPUs (Intel Xeon)."]}}